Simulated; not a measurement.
{"film": "amorphous InGaZnO₄ (cooled at 270 K/ps)", "defect": "one H in an oxygen vacancy", "method": "Plane-wave PAW DFT in VASP 6.6.1, with the potentials In_d, Ga_d_GW, Zn, O and H, at 450 eV, in a periodic amorphous cell of about 72 metal atoms, made self-consistent at the one k-point (¼, ¼, ¼). Each run begins with a rough one in PBEsol, which in a charged cell gives a BRMIX warning, as it starts from neutral atoms. Every run is a single point at a structure that r²SCAN relaxed in our DFT code, in a cell that a learned potential had quenched. A defect's structure is a minimum from a search about one site. It needn't be the lowest there, nor its charge the stable one. The cell has one defect for about 100 O, and a uniform background cancels any charge. Its O are matched to the perfect film's by the least movement, which also names any vacant site, and a distance from the defect is from the nearest of that site and its H. r²SCAN and LAK are meta-GGAs, and HSE06 is a screened hybrid. A quadrupole coupling, as NMR sees it, is C_Q = eQV_zz/h, where V_zz is the largest principal value in size of the electric field gradient at the nucleus, with the atoms at rest and no spin. η is that tensor's asymmetry, from 0 to 1, and near 1 the sign of C_Q means little. Q is 2.85783 for ²H, −25.58 for ¹⁷O, 772 for ¹¹⁵In, 107 for ⁷¹Ga and 122 for ⁶⁷Zn, in mb (Pyykkö, Mol. Phys. 116, 1328, 2018), the last good to 8%. The cores are frozen, so their polarisation is left out. The atoms described are any H, any hydroxyl's O, the nearest metal to any H on metal and, where electrons are trapped, the nearby metal or pair of metals whose spheres gain most s electrons in r²SCAN. Beside an H, those must also match the metals that hold the electrons in our DFT code. If that leaves no O or no metal, the most changed one is added, which is that within 4 Å whose 1s level the defect moves most, up or down. In, Ga and Zn count as bonded to O within 2.65, 2.35 and 2.5 Å, and to H within 2.45, 2.2 and 2.25, and H to O within 1.3.", "film's_making": "The film is modelled by 8 cubic, periodic and stoichiometric cells of 168 atoms, with no surface and no hydrogen of their own. A learned potential cooled each from a melt, at 270 K/ps from 1,900 to 700 K, at no pressure. r²SCAN relaxed the cells to zero pressure, though a cube keeps a shear stress of about 1 GPa, and aged them: it put a vacancy (neutral, and +2) or a proton at each O, or a hydride beside each metal atom, relaxed, undid that and relaxed again, and kept any form that was over 0.04 eV lower with no O–O or metal–metal bond. A wider search can still find lower ones. A sputtered or ALD film isn't made so, and its structure may differ.", "known_errors": "Against PySCF's r²SCAN with all electrons in 11 small molecules, the gradients at In, Ga and Zn were on average 10 to 12% too small with the usual potentials, and 2 to 4% with semicore ones, which free the next s and p shells. With either they were about 4% too small at O, and 3% too large at H. In four cells of amorphous InGaZnO₄, semicore potentials raised In's by 10%, Ga's by 9% and Zn's by 4%. No value here is corrected for that. In five defects' cells with the usual potentials, a cutoff of 600 eV or four k-points moved an element's in r²SCAN by under 1% on average. No larger cell was tried, and no second code has repeated a film.", "lab_check": "Against seven measured couplings of Zn, Ga and O in crystalline oxides and hydroxides, r²SCAN's median miss was 20%, which misses our bar of 15%, LAK's 20% and HSE06's 18%. r²SCAN's were 20 to 26% too small at three Ga, 43% at the one Zn, and up to 17% too large at three O. With semicore potentials, which we tried afterwards, its median miss was 18%. We found none at In or H, or in a film.", "series": "Quadrupole couplings: single H atoms in oxygen vacancies in amorphous InGaZnO₄ (cooled at 270 K/ps)", "cell": {"name": "cell 4, site 84", "atoms_with_no_defect": "In24 Ga24 Zn24 O96", "side_Å": 12.87, "film's_density_g/cm³": 5.75}, "charge": "+1", "hydrogen_is": "H on metal", "metals_about_the_vacant_site_in_the_perfect_film": "InGaZn", "atoms_within_4_Å_of_the_defect_or_described_below,_by_their_numbers_in_this_cell,_xyz_in_Å": "the vacant site: -0.05 -0.20 -0.33; H 167: 0.00 0.00 0.00; Ga 34: -1.44 0.98 0.45; In 20: 1.85 -0.45 0.50; O 110: 2.02 -0.96 -1.55; O 155: -2.38 0.45 -1.09; O 78: -1.24 0.07 2.22; O 89: -0.49 2.59 0.25; Zn 51: 0.42 -1.36 -2.69; O 127: 1.18 -1.81 1.90; In 19: -2.69 -1.65 -0.90; O 83: -1.50 -2.69 0.74; O 102: -1.33 -2.05 -2.55; O 116: 2.70 1.31 1.05; Ga 43: 0.29 -3.26 1.15; Zn 59: -2.35 -1.56 2.18; Ga 37: 0.29 3.33 -1.28; O 143: -0.05 2.38 -2.89; O 154: 1.11 -3.74 -0.44; O 119: -3.03 1.86 1.22; O 136: 2.08 2.96 -1.37; O 128: 0.97 -0.09 -4.07", "about_this_form": ["The perfect film here is a lower form of the cell, to which the search for this defect led."], "nuclei": [{"nucleus": "²H of atom 167", "is": "an H on metal", "neighbours_(and_how_many_O_each_metal_has)": "Ga at 1.80 Å (4 O), In at 1.96 Å (4 O); nearest O at 2.54 and 2.65 Å", "C_Q_MHz": {"r²SCAN": 0.057, "LAK": 0.06, "HSE06": 0.06}, "η": {"r²SCAN": 0.17, "LAK": 0.16, "HSE06": 0.17}}, {"nucleus": "¹⁷O of atom 110", "is": "the most changed O within 4 Å", "neighbours_(and_how_many_O_each_metal_has)": "Zn at 2.00 Å (4 O), Zn at 2.00 Å (4 O), In at 2.11 Å (4 O), In at 2.16 Å (5 O)", "from_the_defect_Å": 2.52, "in_the_perfect_film": "Zn at 1.95 Å (4 O), Zn at 2.07 Å (4 O), In at 2.11 Å (5 O), In at 2.14 Å (5 O)", "moved_from_there_Å": 0.17, "in_the_perfect_film_in_r²SCAN": {"C_Q_MHz": 1.31, "η": 0.93}, "C_Q_MHz": {"r²SCAN": 1.35, "LAK": 1.25, "HSE06": 1.36}, "η": {"r²SCAN": 0.9, "LAK": 0.98, "HSE06": 0.9}}, {"nucleus": "⁷¹Ga of atom 34", "is": "the nearest metal to an H on metal", "neighbours": "O at 1.88, 1.88, 1.98 and 1.99 Å; H at 1.80 Å; nearest metal In at 2.99 Å", "from_the_defect_Å": 1.8, "in_the_perfect_film": "O at 1.88, 1.88, 1.91, 2.05 and 2.05 Å; nearest metal In at 3.02 Å", "moved_from_there_Å": 0.12, "in_the_perfect_film_in_r²SCAN": {"C_Q_MHz": 11.5, "η": 0.98}, "C_Q_MHz": {"r²SCAN": 4.6, "LAK": 4.7, "HSE06": -4.8}, "η": {"r²SCAN": 1.0, "LAK": 0.98, "HSE06": 0.86}}], "other_atoms_within_4_Å": {"columns": "the atom (and its neighbours), its distance from the defect in Å, C_Q in MHz in the perfect film in r²SCAN, the same here in r²SCAN, LAK and HSE06, and η here in r²SCAN", "rows": ["In 20 (4 O and 1 H, was 5 O) 1.96 106 105 105 -111 0.99", "O 155 (InGa2) 2.53 5.00 5.32 -5.02 5.54 0.97", "O 78 (Ga2Zn) 2.54 5.51 5.82 5.52 5.94 0.66", "O 89 (InGa2) 2.65 5.58 5.72 5.36 5.94 0.84", "Zn 51 (4 O) 2.67 31.4 -26.8 -27.1 -28.0 0.96", "O 127 (In2Ga) 2.87 4.51 5.29 4.97 5.50 0.39", "In 19 (6 O) 3.06 195 167 163 177 0.40", "O 83 (InGa2Zn) 3.07 2.39 -2.15 -1.99 -2.30 0.87", "O 102 (In2Zn2) 3.16 1.85 2.18 2.04 2.26 0.94", "O 116 (InGa2) 3.18 5.68 5.62 5.18 5.87 0.45", "Ga 43 (4 O) 3.41 -11.0 -13.1 -13.2 -13.8 0.36", "Zn 59 (4 O) 3.57 18.2 18.1 18.6 18.5 0.90", "Ga 37 (4 O) 3.58 12.8 11.9 11.9 12.3 0.70", "O 143 (Ga2Zn) 3.64 5.15 5.41 5.02 5.61 0.65", "O 154 (In2Ga) 3.72 5.50 5.30 4.89 5.59 0.71", "O 119 (InGa3) 3.76 2.26 2.21 2.09 2.29 0.71", "O 136 (Ga2) 3.87 -5.46 -5.55 -5.20 -5.77 0.84", "O 128 (InZn3) 3.89 -2.10 -1.93 -1.76 -2.10 0.22"]}, "run_times": ["r²SCAN ground state, with core levels and field gradients, in VASP, 2 runs (168 atoms): 589 to 1,276 s each on 16 vCPUs (AMD EPYC, Intel Xeon).", "LAK ground state, with core levels and field gradients, in VASP (168 atoms): 999 s on 16 vCPUs (AMD EPYC).", "HSE06 ground state, with core levels and field gradients, in VASP (168 atoms): 4,289 s on 16 vCPUs (AMD EPYC)."]}